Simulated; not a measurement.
{"step": "RhCl3* → RhCl2* + Cl*", "covered_by": "N(CH3)2*, 6 in the cell, or 3.8 a nm²", "face": "MnP-type RhSi(011)", "about": "Part of a network of reactions for the thermal atomic layer deposition of RhSi on itself. The slab was cut from the crystal at rev-vdW-DF2's lattice (a = 5.570, b = 3.107, c = 6.393 Å), and is 7.0 Å thick, with its lowest 50% of atoms held and Si outermost. In rev-vdW-DF2 it had the lowest surface energy of 38 endings of 9 low-index faces that aren't polar, each in its smallest cell, at chemical potentials midway between those of the film's equilibria with its two neighbouring solids. In rev-vdW-DF2's tests of this slab with Cl, CO and an adatom, a finer k-mesh than the energies' moved an energy of adsorption by up to 0.02 eV (1.2%), and more held layers by 0.05 eV (3.8%), where the percentages are of those energies' mean size. The film is taken to be this form of the crystal, though it may grow in another, or be amorphous.", "method": "Plane-wave PAW DFT in our DFT code. rev-vdW-DF2 made the structures and vibrations, from starts that learned potentials proposed, and r²SCAN+rVV10, optB88-vdW and RPBE are single points on those structures. optB88-vdW is close kin to rev-vdW-DF2, so their agreement shows little. RPBE has no dispersion, so it binds large fragments too weakly, to the slab and to each other. A star marks what is adsorbed. Energies are electronic, with no zero-point energy unless they say so. PET-MAD ran with D3 dispersion. The slab is Rh48Si48, with its lowest 48 atoms held, in a cell of 1.58 nm² by 25 Å, with a dipole correction. Its k-mesh is 2×2 shifted for structures and 2×2 shifted for energies, which are extrapolated from a Gaussian smearing of 0.2 eV. Each energy had a search for lower electronic states. rev-vdW-DF2's also tested for a magnet, and the other methods have spin only where it found one. In a bond or a structure the slab's atoms are marked (s) and the layer's (l), and z is from the slab's highest atom under the layer alone. Atoms count as bonded within 1.22 times the sum of their covalent radii plus 0.1 Å, and hollows of different stacking aren't told apart. Wavenumbers are with the slab held still, so by the reduced mass the stretch of a bond to one of its atoms is too low, by up to about half where that atom is much the lighter. The layer is held still too, so the stretch of a heavy atom's bond to one of its light atoms can be several times too low. The layer's copies are spectators, and whatever the equation names is added to them. Every structure has that same count, which stay whole on the slab but are arranged anew, and its energy is taken against the layer alone, as its own search arranged it, which needn't be the lowest way. What is added can squeeze the spectators into the rest of a small cell, which can cost more than on a wide face at this coverage. Only a metal atom that is added, bare or in a complex, may bond to spectators, and not if one of its ligands is their like. Any other bond to one counts as another species, and so as another step. Whether such a layer would form, or last at a process's temperature, isn't tested here. Each reactant and product is at its lowest found, in a cell of its own with the whole layer. But RhCl3* was sought by landing the free molecule, so a lower form may lie behind a barrier. A path may pass through such a form, and the values still count from the given one.", "the_layer_alone_in_rev-vdW-DF2": {"copies_by_their_bonds": {"N to 1 Si": 6}}, "search": "The learned potential PET-MAD began 18 scans and 40 guesses with the bonds half made, tried tops in 64 further arrangements of the spectators, and refined the lowest. DFT tried 3 of its lowest paths, and a lower one may exist. Moves between sites, of the spectators too, are taken to be faster than the step.", "known_errors": ["Against 15 barriers of small molecules on Ru, Rh, Ir and NiAl, derived from measurements (three are those of functionals that match molecular beams, one of them RPBE), the mean absolute error was 0.41 eV (46% of the mean size) in rev-vdW-DF2, 0.50 (55%) in r²SCAN+rVV10, 0.35 (39%) in optB88-vdW and 0.16 (18%) in RPBE. On average rev-vdW-DF2 put the 7 from the gas 0.56 eV (77%) too low, the 5 splittings on the surface 0.29 eV (31%) too low and the 3 recombinations 0.28 eV (22%) too high. In rev-vdW-DF2, 29 differences between them of over 0.2 eV (0.87 on average) were 58% off, and 86% had the right sign. So rev-vdW-DF2 missed our pass mark (0.2 eV and 25%, with differences under 50% off and 85% right in sign). RPBE met it. Trends between faces are barely tested. No measured case had a halogen, a precursor or a large ligand, or was on Mo or a silicide.", "In all 26 whole reactions that were checked against tabulated enthalpies (of metal halides, carbonyls and RuO₄), all four methods put the way from the gaseous precursor to the film too far uphill, by a mean 1.6 to 1.9 eV a molecule (47% to 57% of the mean size). Their spread doesn't show this error, and how it's shared among the steps is unknown.", "That check is of clean faces. Among spectators only two values were checked, water's binding among O on Ru and CO's barrier to burning among O on Rh (with 0.44 of a layer, against the measured 0.5), and the mean absolute error was 0.18 eV (20% of the mean size) in rev-vdW-DF2, 0.33 (37%) in r²SCAN+rVV10, 0.18 (21%) in optB88-vdW and 0.27 (30%) in RPBE. These are too few for a pass.", "A lower arrangement may exist. A fragment that is no step's reactant has seldom had such a start.", "Of 161 random states and tops on covered faces, a search twice as long from another seed found one lower by over 0.1 eV for 29 (18%), by 1.12 eV at most, and only a higher one for 25. It found one for 1 of the 2 that had none.", "In 14 random cases with no spin in the narrower cells, VASP's r²SCAN+rVV10 gave the saddles' heights over their two ends within 0.008 eV of this program's on average (1.0% of their mean size), and 0.04 eV at worst."], "outcome": "The top is a saddle that was converged on DFT's forces, with a negative curvature along its mode. DFT relaxations from its two sides gave the structures before and after it. Those could stop at 0.05 eV/Å, so either may be a shelf and no true minimum.", "top_above_the_reactants_eV": {"covered": {"rev-vdW-DF2": 0.25, "r²SCAN+rVV10": 0.25, "optB88-vdW": 0.2, "RPBE": 0.35, "range": "0.15 eV, 57% of their mean size (0.05 eV without RPBE)"}, "clean": {"r²SCAN+rVV10": 0.46, "optB88-vdW": 0.39, "RPBE": 0.5}}, "top_above_the_free_molecule_eV": {"covered": {"rev-vdW-DF2": -4.15, "r²SCAN+rVV10": -4.36, "optB88-vdW": -4.32, "RPBE": -1.99, "range": "2.37 eV, 64% of their mean size (0.21 eV without RPBE)", "signs": "agree"}, "clean": {"rev-vdW-DF2": -4.41, "r²SCAN+rVV10": -4.51, "optB88-vdW": -4.44, "RPBE": -2.88}}, "rise_of_the_top_from_the_clean_face_eV": {"r²SCAN+rVV10": 0.14, "optB88-vdW": 0.13, "RPBE": 0.9, "signs": "agree"}, "entrance": "PET-MAD pressed the molecule through the layer onto the slab and lifted it off in several ways, and DFT relaxed only the highest point of the lowest one or two, with the height of its centre held and springs that keep its bonds from stretching far, which can raise it. A point whose layer then moved by over 0.8 Å is passed over, so the easiest way in may be lower. It lay 5.4 Å from the slab, and at -1.04 eV against the free molecule in rev-vdW-DF2. So no clear barrier over the gas was seen, but the potential may hide one further in. The layer moved by up to 0.6 Å in that relaxation, so a point further in may lie higher.", "rates": {"about": "By transition-state theory, at kT/h over the highest in free energy of the top and the two sides, with no tunnelling, diffusion or count of equivalent paths. Where two fragments meet, a constant is per site, and is to be multiplied by both coverages. The adsorbate's atoms vibrate harmonically on a rigid slab, with imaginary modes and those under 50 cm⁻¹ raised to that, which understates the entropy of what is loosely bound. They leave out the layer's own vibrations and the entropy of its arrangements. The products apart have no energy here, so no rise to them is counted.", "°C": [200, 300, 400], "forward": {"rev-vdW-DF2_zero_point_change_to_the_top_eV": -0.01, "rev-vdW-DF2_prefactor_over_the_top_at_300_°C_per_s": "3.3e+12", "log10_rate_constant_per_s": {"rev-vdW-DF2": [10.0, 10.4, 10.8], "r²SCAN+rVV10": [10.0, 10.5, 10.8], "optB88-vdW": [10.5, 10.9, 11.1], "RPBE": [8.9, 9.6, 10.0], "range": [1.6, 1.3, 1.1], "range_without_RPBE": [0.5, 0.5, 0.3]}}, "from_the_gas": {"about": "Of an ideal gas that is trapped at every collision, and then either leaves or takes this step, on 15 sites a nm². It assumes a free way to where the path begins, which may be a ready hole in the layer, so the real chance may be orders of magnitude lower.", "collisions_per_site_and_s_at_10_Pa": [5600.0, 5100.0, 4700.0], "log10_chance_per_collision_if_the_way_in_is_free": {"rev-vdW-DF2": [0.0, 0.0, 0.0], "r²SCAN+rVV10": [0.0, 0.0, 0.0], "optB88-vdW": [0.0, 0.0, 0.0], "RPBE": [0.0, 0.0, 0.0], "range": [0.0, 0.0, 0.0], "range_without_RPBE": [0.0, 0.0, 0.0]}}}, "in_rev-vdW-DF2": {"apart": {"RhCl3*": "Rh to 2 Rh and 2 Si; Cl to 1 Rh; Cl to 1 Si"}, "along_the_path": {"before": {"eV_against_the_top_on_the_structures_mesh": -0.23, "parting_Rh1–Cl3_Å": 2.44, "bonded": "Rh to 2 Rh and 2 Si; Cl to 1 Rh; Cl to 1 Si"}, "top": {"eV_against_the_top_on_the_structures_mesh": 0.0, "parting_Rh1–Cl3_Å": 3.29, "bonded": "Rh to 2 Rh and 2 Si; Cl to 1 Rh; Cl to 1 Si"}, "after": {"eV_against_the_top_on_the_structures_mesh": -0.11, "parting_Rh1–Cl3_Å": 3.77, "bonded": "Rh to 2 Rh and 2 Si; Cl to 1 Rh; Cl to 1 Rh and 1 Si"}}, "at_the_top": {"bonds_to_the_slab_Å": {"Rh1–Si(s)": [2.25, 2.44], "Rh1–Rh(s)": [2.7, 2.95], "Cl2–Rh(s)": [2.62], "Cl3–Si(s)": [2.18]}, "own_bonds_Å": {"Rh1–Cl2": 2.36, "Rh1–Cl4": 2.32}, "bader_charge_e": -1.78, "bader_charges_e": {"Rh1": -0.14, "Cl2": -0.44, "Cl3": -0.67, "Cl4": -0.53}, "work_function_eV": {"the_layer_alone": 3.89, "with_it": 4.59}, "wavenumbers_cm-1": "17i 53 85 89 110 126 131 137 181 255 263 307", "to_the_nearest_spectators_Å": ["Cl2–H(l) 2.69", "Cl4–H(l) 2.70", "Cl2–H(l) 2.71"], "structure_Å": "Rh1 0.00 0.00 1.31; Cl2 1.81 -1.48 1.60; Cl3 -0.35 3.24 1.73; Cl4 -0.98 -0.06 3.41; Rh(s) 0.88 -0.07 -1.24; Rh(s) -1.73 0.92 -0.90; Si(s) -1.06 -1.30 -0.19; Si(s) 0.25 2.05 0.00; Rh(s) 2.95 -2.05 -0.68; H(l) 3.39 0.50 2.51; H(l) -2.56 -2.20 2.97; H(l) 2.01 -4.10 2.24"}}, "doubts": ["Some of these results are doubtful; see the notes after them."], "notes_on_the_results": {"doubts": ["In rev-vdW-DF2 1 of 6 starts of RhCl3* didn't stay as they were. The lowest of those became RhCl2* + Cl*, 0.76 eV above the given state, which may be short-lived.", "On PET-MAD 8 of 56 starts of RhCl3* broke up, so it may split where it reaches the slab, as most of those starts put it in a ready hole in the layer. Its state is only the lowest that stayed whole.", "In rev-vdW-DF2 1 of 5 starts of RhCl3* on the clean face didn't stay as they were. The lowest of those became RhCl2* + Cl*, 0.15 eV below the given state, which may be short-lived.", "On PET-MAD 79 of 112 starts of RhCl3* on the clean face broke up, so it may split as it lands. Its state is only the lowest that stayed whole."]}, "run_times": ["a search for a fragment's layers with the learned potential PET-MAD (186 atoms): 5,794 s on 16 vCPUs (AMD EPYC).", "anneals by molecular dynamics, and relaxations with a learned potential, and not DFT (150 atoms): 97 s on one shared H100.", "relaxations with a learned potential, and not DFT (150 atoms): 2 s on one shared H100.", "rev-vdW-DF2 relaxation of a slab in our DFT code, 5 runs (150 atoms): 252 to 490 s each on 16 vCPUs (AMD EPYC, Intel Xeon).", "rev-vdW-DF2 single point on a slab in our DFT code, with a search for lower electronic states, 3 runs (150 to 154 atoms): 92 to 383 s each on 16 vCPUs (AMD EPYC, Intel Xeon).", "a search for a fragment's poses with the learned potential PET-MAD (100 atoms): 780 s on 16 vCPUs (AMD EPYC).", "a search for a step's saddles with the learned potential PET-MAD, 2 runs (100 to 154 atoms): 671 to 1,524 s each on 16 vCPUs (AMD EPYC).", "a search for a fragment's poses among spectators with the learned potential PET-MAD (154 atoms): 1,566 s on 16 vCPUs (AMD EPYC).", "rev-vdW-DF2 search for a saddle and its ends in our DFT code, with the learned potential PET-MAD choosing the steps (154 atoms): 10,666 s on 16 vCPUs (Intel Xeon).", "r²SCAN+rVV10 single point on a slab in our DFT code, with a search for lower electronic states, 2 runs (150 to 154 atoms): 163 to 179 s each on 16 vCPUs (AMD EPYC).", "optB88-vdW single point on a slab in our DFT code, with a search for lower electronic states, 2 runs (150 to 154 atoms): 40 to 46 s each on 16 vCPUs (AMD EPYC).", "RPBE single point on a slab in our DFT code, with a search for lower electronic states, 2 runs (150 to 154 atoms): 39 to 130 s each on 16 vCPUs (AMD EPYC, Intel Xeon).", "rev-vdW-DF2 force constants of an adsorbate by finite differences in our DFT code (154 atoms): 464 s on 16 vCPUs (AMD EPYC)."]}